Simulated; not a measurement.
{"fragment": "CHNC", "formula": "C2HN", "face": "Pt(111)", "about": "Part of a network of reactions for the thermal atomic layer deposition of Pt on itself. The slab was cut from the crystal at rev-vdW-DF2's lattice (a = 3.954 Å), and is 6.8 Å thick, with its lowest 50% of atoms held. In rev-vdW-DF2's tests of this slab with Cl, CO and an adatom, a finer k-mesh than the energies' moved an energy of adsorption by up to 0.02 eV (1.5%), a wider cell (where the site was the same) by 0.03 eV (1.7%), and more held layers by 0.04 eV (2.7%), where the percentages are of those energies' mean size.", "method": "Plane-wave PAW DFT. rev-vdW-DF2 made the structures and vibrations, from starts that learned potentials proposed, and r²SCAN+rVV10, optB88-vdW and RPBE are single points on those structures. optB88-vdW is close kin to rev-vdW-DF2, so their agreement shows little, and RPBE has no dispersion, so it binds large fragments too weakly. A star marks what is adsorbed. Each fragment is alone in its cell on a clean face, where a film that grows is crowded and rough. Energies are electronic, with no zero-point energy unless they say so. The slab is Pt76, with its lowest 38 atoms held, in a cell of 1.29 nm² by 22.5 Å, with a dipole correction. Its k-mesh is 2×2 shifted for structures and 3×3 shifted for energies, which are extrapolated from a Gaussian smearing of 0.2 eV. Each energy had a search for lower electronic states. rev-vdW-DF2's also tested for a magnet, and the other methods have spin only where it found one. Free molecules and solids were relaxed in rev-vdW-DF2 too, in cells and meshes of their own, and each method has one cutoff for them and the slab. Atoms count as bonded within 1.22 times the sum of their covalent radii plus 0.1 Å, and hollows of different stacking aren't told apart. Wavenumbers are with the slab held still, so by the reduced mass the stretch of a bond to one of its atoms is too low, by up to about half where that atom is much the lighter.", "search": "The learned potential PET-MAD relaxed 112 starts, which were made by docking it at random sites. It then tried 64 changes to the lowest. Another learned potential relaxed 144 more starts. DFT relaxed 5 of the proposed structures.", "known_errors": ["Against 9 binding energies of H, O and small molecules on Ru, Rh and Ir, derived from measurements, the mean absolute error was 0.33 eV (29% of the mean size) in rev-vdW-DF2, 0.49 (43%) in r²SCAN+rVV10, 0.33 (29%) in optB88-vdW and 0.29 (25%) in RPBE. In rev-vdW-DF2, all of them were too strong. RPBE's error is mostly that of NH₃ and two alkanes, which it binds too weakly or not at all. In rev-vdW-DF2, 7 differences between them of over 0.2 eV (0.61 on average) were 25% off, and 100% had the right sign. So rev-vdW-DF2 missed our pass mark (0.2 eV and 25%, with differences under 50% off and 85% right in sign). Trends between faces are barely tested. No measured case had a halogen, a precursor or a large ligand, or was on Mo or a compound.", "A random 75 early fragments were searched again, about three times as hard and from another seed. In rev-vdW-DF2 that found a state over 0.1 eV lower (3% of a mean formation energy) in 6 of them, by at most 0.8 eV. The larger ones among them had had about 50 to 65 starts on PET-MAD, where later ones have 112."], "first_starts_that_became_something_else_on_PET-MAD": {"CCHN*": 3, "CNC* + H*": 1}, "formation_energy_eV": {"reaction": "2 CH4(g) + NH3(g) → CHNC* + 5 H2(g)", "rev-vdW-DF2": 3.62, "r²SCAN+rVV10": 3.87, "optB88-vdW": 3.63, "RPBE": 4.58, "range": "0.96 eV, 24% of their mean size (0.25 eV without RPBE)", "signs": "agree"}, "in_rev-vdW-DF2": {"bonded": "C to 3 Pt; C to 1 Pt", "bonds_to_the_slab_Å": {"C1–Pt(s)": [2.02, 2.02, 2.04], "C3–Pt(s)": [1.99]}, "own_bonds_Å": {"C1–N2": 1.36, "N2–C3": 1.31, "C3–H4": 1.1}, "bader_charge_e": -0.18, "bader_charges_e": {"C1": 0.24, "N2": -1.08, "C3": 0.56, "H4": 0.1}, "work_function_eV": {"clean": 5.95, "with_it": 5.75}, "d_band_centre_of_the_bonded_atoms_when_clean_eV": -2.18, "largest_move_of_a_slab_atom_Å": 0.33, "wavenumbers_cm-1": "145 253 350 423 478 500 625 754 1035 1197 1327 3018", "poses_and_their_eV_above_it_on_the_structures_mesh": [["C to 3 Pt; C to 1 Pt", 0.0], ["C to 3 Pt; C to 1 Pt", 0.11], ["C to 3 Pt; N to 1 Pt; C to 2 Pt", 0.2]], "structure_Å": "C1 0.00 0.00 1.16; N2 -0.78 -0.09 2.28; C3 -2.06 -0.23 2.08; H4 -2.72 -0.30 2.96; Pt(s) -0.31 -1.59 -0.04; Pt(s) -0.67 1.47 -0.05; Pt(s) 1.85 0.21 0.33; Pt(s) -2.89 -0.33 0.28"}, "run_times": ["a search for a fragment's poses with the learned potential PET-MAD (80 atoms): 326 s on 16 vCPUs (Intel Xeon).", "relaxations with a learned potential, and not DFT (80 atoms): 13 s on one shared H100.", "rev-vdW-DF2 relaxation of a slab, 6 runs (76 to 80 atoms): 85 to 316 s each on 16 vCPUs (AMD EPYC, Intel Xeon).", "rev-vdW-DF2 single point on a slab, with a search for lower electronic states, 3 runs (76 to 80 atoms): 46 to 1,416 s each on 16 vCPUs (AMD EPYC, Intel Xeon).", "r²SCAN+rVV10 single point on a slab, with a search for lower electronic states, 2 runs (76 to 80 atoms): 208 to 602 s each on 16 vCPUs (AMD EPYC, Intel Xeon).", "optB88-vdW single point on a slab, with a search for lower electronic states, 2 runs (76 to 80 atoms): 71 to 106 s each on 16 vCPUs (AMD EPYC).", "RPBE single point on a slab, with a search for lower electronic states, 2 runs (76 to 80 atoms): 78 to 109 s each on 16 vCPUs (AMD EPYC, Intel Xeon).", "rev-vdW-DF2 force constants of an adsorbate by finite differences in the DFT code (80 atoms): 1,052 s on 16 vCPUs (Intel Xeon)."]}